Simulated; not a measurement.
{"formula": "Sc4Hf3O12", "space_group": "P-1", "property": "infrared spectrum", "method": {"name": "r²SCAN, from the harmonic vibrations at Γ and the Born charges", "program": "dft", "known_error": "In our tests of r²SCAN on 200 measured infrared and Raman lines of 41 crystals, half of the frequencies were within 1.6% and nine in ten within 7%, soft ones worst, but no intensity was compared with a measurement."}, "notes": ["By symmetry, the optical modes are 57Ag, seen in Raman spectra alone; and 54Au, seen in infrared spectra alone.", "Only a few kinds of bond are examined in naming a mode's motion, so it may also stretch others.", "The lines are at their harmonic, transverse frequencies. Stability away from Γ wasn't calculated. Intensities are areas, averaged over directions and for a mole of the formula as it's written. A relative one has the largest as 100, and is null where symmetry forbids the line. Only the main shares of the kinetic energy are given.", "The values leave out spin–orbit coupling.", "The remaining notes are on the crystal's structure and ground state.", "The gap in r²SCAN is typically 20 to 30% too narrow, by our tests."], "structure": {"cell": {"a": 6.156, "b": 6.152, "c": 12.214, "alpha": 99.41, "beta": 99.34, "gamma": 99.7}, "sites": [["Sc", "2i", 0.1051, 0.1363, 0.4059], ["Sc", "2i", 0.1786, 0.3945, 0.6814], ["Sc", "2i", 0.1873, 0.3926, 0.1798], ["Sc", "2i", 0.3585, 0.6789, 0.9456], ["Hf", "2i", 0.1112, 0.1402, 0.9058], ["Hf", "2i", 0.3579, 0.6827, 0.4442], ["Hf", "2i", 0.496, 0.9945, 0.7509], ["O", "2i", 0.0702, 0.4188, 0.8405], ["O", "2i", 0.0814, 0.8247, 0.9639], ["O", "2i", 0.084, 0.8217, 0.4634], ["O", "2i", 0.0848, 0.4222, 0.3415], ["O", "2i", 0.1743, 0.0621, 0.7116], ["O", "2i", 0.1828, 0.0558, 0.2004], ["O", "2i", 0.3179, 0.4151, 0.0374], ["O", "2i", 0.3241, 0.4266, 0.5403], ["O", "2i", 0.4022, 0.6765, 0.7783], ["O", "2i", 0.4069, 0.6833, 0.2817], ["O", "2i", 0.4396, 0.0953, 0.911], ["O", "2i", 0.4445, 0.0917, 0.4118]], "relaxed_in": "r²SCAN", "starting_structure": "a calculated one from the Materials Project"}, "values": {"infrared_active_lines": 54, "strongest_line_cm-1": 373, "its_intensity_km_per_mol": 2568, "total_intensity_km_per_mol": 20550, "highest_polar_longitudinal_frequency_cm-1": 764, "lines": [{"frequency_cm-1": 84, "symmetry": "Ag", "relative_intensity": null, "raman_active": true, "kinetic_energy": "Hf 75%"}, {"frequency_cm-1": 86, "symmetry": "Au", "relative_intensity": 0, "raman_active": false, "kinetic_energy": "Hf 73%"}, {"frequency_cm-1": 87, "symmetry": "Au", "relative_intensity": 2, "raman_active": false, "kinetic_energy": "Hf 77%"}, {"frequency_cm-1": 88, "symmetry": "Ag", "relative_intensity": null, "raman_active": true, "kinetic_energy": "Hf 83%"}, {"frequency_cm-1": 99, "symmetry": "Ag", "relative_intensity": null, "raman_active": true, "kinetic_energy": "Hf 83%"}, {"frequency_cm-1": 112, "symmetry": "Au", "relative_intensity": 3, "raman_active": false, "kinetic_energy": "Hf 77%"}, {"frequency_cm-1": 117, "symmetry": "Ag", "relative_intensity": null, "raman_active": true, "kinetic_energy": "Hf 69%, Sc 22%"}, {"frequency_cm-1": 118, "symmetry": "Au", "relative_intensity": 8, "raman_active": false, "kinetic_energy": "Hf 50%, O 35%"}, {"frequency_cm-1": 119, "symmetry": "Ag", "relative_intensity": null, "raman_active": true, "kinetic_energy": "Hf 74%, O 16%"}, {"frequency_cm-1": 131, "symmetry": "Au", "relative_intensity": 6, "raman_active": false, "kinetic_energy": "Sc 42%, Hf 34%, O 24%"}, {"frequency_cm-1": 134, "symmetry": "Ag", "relative_intensity": null, "raman_active": true, "kinetic_energy": "Hf 59%, Sc 31%"}, {"frequency_cm-1": 140, "symmetry": "Ag", "relative_intensity": null, "raman_active": true, "kinetic_energy": "Hf 64%, O 24%"}, {"frequency_cm-1": 142, "symmetry": "Au", "relative_intensity": 14, "raman_active": false, "kinetic_energy": "Sc 40%, O 39%, Hf 22%"}, {"frequency_cm-1": 146, "symmetry": "Au", "relative_intensity": 5, "raman_active": false, "kinetic_energy": "O 41%, Hf 39%, Sc 20%"}, {"frequency_cm-1": 149, "symmetry": "Ag", "relative_intensity": null, "raman_active": true, "kinetic_energy": "Hf 77%"}, {"frequency_cm-1": 151, "symmetry": "Au", "relative_intensity": 6, "raman_active": false, "kinetic_energy": "Hf 45%, Sc 38%, O 17%"}, {"frequency_cm-1": 152, "symmetry": "Ag", "relative_intensity": null, "raman_active": true, "kinetic_energy": "Sc 43%, Hf 43%"}, {"frequency_cm-1": 159, "symmetry": "Au", "relative_intensity": 10, "raman_active": false, "kinetic_energy": "O 53%, Hf 30%, Sc 17%"}, {"frequency_cm-1": 162, "symmetry": "Ag", "relative_intensity": null, "raman_active": true, "kinetic_energy": "Sc 50%, Hf 33%, O 17%"}, {"frequency_cm-1": 170, "symmetry": "Au", "relative_intensity": 15, "raman_active": false, "kinetic_energy": "O 43%, Hf 30%, Sc 27%"}, {"frequency_cm-1": 175, "symmetry": "Ag", "relative_intensity": null, "raman_active": true, "kinetic_energy": "Hf 41%, O 32%, Sc 27%"}, {"frequency_cm-1": 180, "symmetry": "Ag", "relative_intensity": null, "raman_active": true, "kinetic_energy": "Sc 54%, O 31%, Hf 16%"}, {"frequency_cm-1": 187, "symmetry": "Au", "relative_intensity": 5, "raman_active": false, "kinetic_energy": "Sc 53%, O 35%"}, {"frequency_cm-1": 194, "symmetry": "Au", "relative_intensity": 13, "raman_active": false, "kinetic_energy": "O 36%, Hf 35%, Sc 29%"}, {"frequency_cm-1": 199, "symmetry": "Ag", "relative_intensity": null, "raman_active": true, "kinetic_energy": "Sc 56%, O 28%, Hf 16%"}, {"frequency_cm-1": 209, "symmetry": "Ag", "relative_intensity": null, "raman_active": true, "kinetic_energy": "Sc 42%, O 33%, Hf 25%"}, {"frequency_cm-1": 219, "symmetry": "Au", "relative_intensity": 18, "raman_active": false, "kinetic_energy": "Hf 37%, Sc 32%, O 31%"}, {"frequency_cm-1": 219, "symmetry": "Ag", "relative_intensity": null, "raman_active": true, "kinetic_energy": "Sc 59%, O 28%"}, {"frequency_cm-1": 227, "symmetry": "Au", "relative_intensity": 8, "raman_active": false, "kinetic_energy": "Sc 50%, O 28%, Hf 21%"}, {"frequency_cm-1": 237, "symmetry": "Au", "relative_intensity": 9, "raman_active": false, "kinetic_energy": "Sc 54%, O 36%"}, {"frequency_cm-1": 241, "symmetry": "Au", "relative_intensity": 21, "raman_active": false, "kinetic_energy": "Sc 48%, O 39%"}, {"frequency_cm-1": 246, "symmetry": "Ag", "relative_intensity": null, "raman_active": true, "kinetic_energy": "Sc 61%, O 36%"}, {"frequency_cm-1": 254, "symmetry": "Ag", "relative_intensity": null, "raman_active": true, "kinetic_energy": "O 50%, Sc 41%"}, {"frequency_cm-1": 257, "symmetry": "Ag", "relative_intensity": null, "raman_active": true, "kinetic_energy": "O 51%, Sc 41%"}, {"frequency_cm-1": 277, "symmetry": "Au", "relative_intensity": 5, "raman_active": false, "kinetic_energy": "Sc 57%, O 37%"}, {"frequency_cm-1": 280, "symmetry": "Ag", "relative_intensity": null, "raman_active": true, "kinetic_energy": "O 55%, Sc 32%"}, {"frequency_cm-1": 287, "symmetry": "Au", "relative_intensity": 12, "raman_active": false, "kinetic_energy": "Sc 51%, O 32%, Hf 17%"}, {"frequency_cm-1": 288, "symmetry": "Ag", "relative_intensity": null, "raman_active": true, "kinetic_energy": "O 65%, Sc 30%", "motion": "stretches Sc–O"}, {"frequency_cm-1": 293, "symmetry": "Ag", "relative_intensity": null, "raman_active": true, "kinetic_energy": "Sc 49%, O 42%"}, {"frequency_cm-1": 294, "symmetry": "Au", "relative_intensity": 64, "raman_active": false, "kinetic_energy": "Sc 49%, O 35%, Hf 16%"}, {"frequency_cm-1": 296, "symmetry": "Ag", "relative_intensity": null, "raman_active": true, "kinetic_energy": "O 61%, Sc 31%"}, {"frequency_cm-1": 304, "symmetry": "Au", "relative_intensity": 10, "raman_active": false, "kinetic_energy": "O 52%, Sc 39%", "motion": "stretches Sc–O"}, {"frequency_cm-1": 309, "symmetry": "Ag", "relative_intensity": null, "raman_active": true, "kinetic_energy": "O 75%, Sc 21%", "motion": "stretches Sc–O"}, {"frequency_cm-1": 315, "symmetry": "Au", "relative_intensity": 10, "raman_active": false, "kinetic_energy": "O 51%, Sc 39%"}, {"frequency_cm-1": 319, "symmetry": "Au", "relative_intensity": 20, "raman_active": false, "kinetic_energy": "O 52%, Sc 42%", "motion": "stretches Sc–O"}, {"frequency_cm-1": 320, "symmetry": "Ag", "relative_intensity": null, "raman_active": true, "kinetic_energy": "Sc 56%, O 39%"}, {"frequency_cm-1": 324, "symmetry": "Ag", "relative_intensity": null, "raman_active": true, "kinetic_energy": "O 84%", "motion": "stretches Sc–O"}, {"frequency_cm-1": 328, "symmetry": "Au", "relative_intensity": 5, "raman_active": false, "kinetic_energy": "Sc 53%, O 42%", "motion": "stretches Sc–O"}, {"frequency_cm-1": 328, "symmetry": "Ag", "relative_intensity": null, "raman_active": true, "kinetic_energy": "O 66%, Sc 29%"}, {"frequency_cm-1": 338, "symmetry": "Ag", "relative_intensity": null, "raman_active": true, "kinetic_energy": "Sc 47%, O 47%", "motion": "stretches Sc–O"}, {"frequency_cm-1": 342, "symmetry": "Au", "relative_intensity": 3, "raman_active": false, "kinetic_energy": "O 71%, Sc 27%", "motion": "stretches Sc–O"}, {"frequency_cm-1": 346, "symmetry": "Ag", "relative_intensity": null, "raman_active": true, "kinetic_energy": "O 69%, Sc 26%", "motion": "stretches Sc–O"}, {"frequency_cm-1": 347, "symmetry": "Au", "relative_intensity": 10, "raman_active": false, "kinetic_energy": "O 79%"}, {"frequency_cm-1": 355, "symmetry": "Ag", "relative_intensity": null, "raman_active": true, "kinetic_energy": "O 65%, Sc 29%"}, {"frequency_cm-1": 356, "symmetry": "Au", "relative_intensity": 5, "raman_active": false, "kinetic_energy": "O 68%, Sc 30%", "motion": "stretches Sc–O"}, {"frequency_cm-1": 359, "symmetry": "Ag", "relative_intensity": null, "raman_active": true, "kinetic_energy": "O 73%, Sc 21%", "motion": "stretches Sc–O"}, {"frequency_cm-1": 363, "symmetry": "Ag", "relative_intensity": null, "raman_active": true, "kinetic_energy": "O 51%, Sc 47%", "motion": "stretches Sc–O"}, {"frequency_cm-1": 369, "symmetry": "Au", "relative_intensity": 69, "raman_active": false, "kinetic_energy": "O 68%, Sc 29%", "motion": "stretches Sc–O"}, {"frequency_cm-1": 373, "symmetry": "Au", "relative_intensity": 100, "raman_active": false, "kinetic_energy": "O 65%, Sc 32%", "motion": "stretches Sc–O"}, {"frequency_cm-1": 374, "symmetry": "Ag", "relative_intensity": null, "raman_active": true, "kinetic_energy": "Sc 51%, O 45%", "motion": "stretches Sc–O"}, {"frequency_cm-1": 377, "symmetry": "Au", "relative_intensity": 2, "raman_active": false, "kinetic_energy": "O 75%, Sc 23%", "motion": "stretches Sc–O"}, {"frequency_cm-1": 387, "symmetry": "Au", "relative_intensity": 33, "raman_active": false, "kinetic_energy": "O 74%, Sc 24%"}, {"frequency_cm-1": 388, "symmetry": "Ag", "relative_intensity": null, "raman_active": true, "kinetic_energy": "O 87%", "motion": "stretches Sc–O"}, {"frequency_cm-1": 392, "symmetry": "Au", "relative_intensity": 11, "raman_active": false, "kinetic_energy": "O 83%, Sc 16%", "motion": "stretches Sc–O"}, {"frequency_cm-1": 394, "symmetry": "Ag", "relative_intensity": null, "raman_active": true, "kinetic_energy": "O 86%"}, {"frequency_cm-1": 403, "symmetry": "Au", "relative_intensity": 33, "raman_active": false, "kinetic_energy": "O 78%, Sc 20%"}, {"frequency_cm-1": 407, "symmetry": "Au", "relative_intensity": 55, "raman_active": false, "kinetic_energy": "O 78%, Sc 20%", "motion": "stretches Sc–O and Hf–O"}, {"frequency_cm-1": 408, "symmetry": "Au", "relative_intensity": 57, "raman_active": false, "kinetic_energy": "O 78%, Sc 19%", "motion": "stretches Sc–O and Hf–O"}, {"frequency_cm-1": 413, "symmetry": "Ag", "relative_intensity": null, "raman_active": true, "kinetic_energy": "O 86%", "motion": "stretches Sc–O"}, {"frequency_cm-1": 423, "symmetry": "Ag", "relative_intensity": null, "raman_active": true, "kinetic_energy": "O 91%", "motion": "stretches Sc–O"}, {"frequency_cm-1": 426, "symmetry": "Au", "relative_intensity": 17, "raman_active": false, "kinetic_energy": "O 94%", "motion": "stretches Sc–O"}, {"frequency_cm-1": 430, "symmetry": "Au", "relative_intensity": 26, "raman_active": false, "kinetic_energy": "O 94%", "motion": "stretches Hf–O and Sc–O"}, {"frequency_cm-1": 432, "symmetry": "Ag", "relative_intensity": null, "raman_active": true, "kinetic_energy": "O 87%"}, {"frequency_cm-1": 437, "symmetry": "Au", "relative_intensity": 29, "raman_active": false, "kinetic_energy": "O 91%", "motion": "stretches Sc–O and Hf–O"}, {"frequency_cm-1": 443, "symmetry": "Au", "relative_intensity": 15, "raman_active": false, "kinetic_energy": "O 95%", "motion": "stretches Sc–O and Hf–O"}, {"frequency_cm-1": 443, "symmetry": "Ag", "relative_intensity": null, "raman_active": true, "kinetic_energy": "O 87%"}, {"frequency_cm-1": 451, "symmetry": "Ag", "relative_intensity": null, "raman_active": true, "kinetic_energy": "O 93%", "motion": "stretches Sc–O"}, {"frequency_cm-1": 453, "symmetry": "Au", "relative_intensity": 7, "raman_active": false, "kinetic_energy": "O 95%"}, {"frequency_cm-1": 463, "symmetry": "Ag", "relative_intensity": null, "raman_active": true, "kinetic_energy": "O 86%", "motion": "stretches Sc–O"}, {"frequency_cm-1": 466, "symmetry": "Au", "relative_intensity": 0, "raman_active": false, "kinetic_energy": "O 94%", "motion": "stretches Sc–O"}, {"frequency_cm-1": 481, "symmetry": "Ag", "relative_intensity": null, "raman_active": true, "kinetic_energy": "O 91%", "motion": "stretches Sc–O"}, {"frequency_cm-1": 495, "symmetry": "Au", "relative_intensity": 2, "raman_active": false, "kinetic_energy": "O 95%", "motion": "stretches Sc–O and Hf–O"}, {"frequency_cm-1": 505, "symmetry": "Ag", "relative_intensity": null, "raman_active": true, "kinetic_energy": "O 95%", "motion": "stretches Sc–O and Hf–O"}, {"frequency_cm-1": 510, "symmetry": "Ag", "relative_intensity": null, "raman_active": true, "kinetic_energy": "O 97%", "motion": "stretches Hf–O and Sc–O"}, {"frequency_cm-1": 514, "symmetry": "Ag", "relative_intensity": null, "raman_active": true, "kinetic_energy": "O 95%", "motion": "stretches Hf–O and Sc–O"}, {"frequency_cm-1": 528, "symmetry": "Au", "relative_intensity": 3, "raman_active": false, "kinetic_energy": "O 98%", "motion": "stretches Sc–O"}, {"frequency_cm-1": 528, "symmetry": "Ag", "relative_intensity": null, "raman_active": true, "kinetic_energy": "O 96%", "motion": "stretches Hf–O and Sc–O"}, {"frequency_cm-1": 535, "symmetry": "Ag", "relative_intensity": null, "raman_active": true, "kinetic_energy": "O 98%", "motion": "stretches Hf–O"}, {"frequency_cm-1": 543, "symmetry": "Au", "relative_intensity": 4, "raman_active": false, "kinetic_energy": "O 99%", "motion": "stretches Hf–O and Sc–O"}, {"frequency_cm-1": 551, "symmetry": "Ag", "relative_intensity": null, "raman_active": true, "kinetic_energy": "O 98%", "motion": "stretches Sc–O"}, {"frequency_cm-1": 553, "symmetry": "Au", "relative_intensity": 3, "raman_active": false, "kinetic_energy": "O 98%", "motion": "stretches Sc–O and Hf–O"}, {"frequency_cm-1": 558, "symmetry": "Au", "relative_intensity": 0, "raman_active": false, "kinetic_energy": "O 99%", "motion": "stretches Hf–O and Sc–O"}, {"frequency_cm-1": 569, "symmetry": "Ag", "relative_intensity": null, "raman_active": true, "kinetic_energy": "O 98%", "motion": "stretches Hf–O and Sc–O"}, {"frequency_cm-1": 571, "symmetry": "Au", "relative_intensity": 1, "raman_active": false, "kinetic_energy": "O 99%", "motion": "stretches Hf–O"}, {"frequency_cm-1": 585, "symmetry": "Ag", "relative_intensity": null, "raman_active": true, "kinetic_energy": "O 98%", "motion": "stretches Hf–O and Sc–O"}, {"frequency_cm-1": 587, "symmetry": "Ag", "relative_intensity": null, "raman_active": true, "kinetic_energy": "O 99%", "motion": "stretches Hf–O"}, {"frequency_cm-1": 597, "symmetry": "Ag", "relative_intensity": null, "raman_active": true, "kinetic_energy": "O 99%", "motion": "stretches Hf–O"}, {"frequency_cm-1": 597, "symmetry": "Au", "relative_intensity": 10, "raman_active": false, "kinetic_energy": "O 97%", "motion": "stretches Hf–O and Sc–O"}, {"frequency_cm-1": 600, "symmetry": "Au", "relative_intensity": 5, "raman_active": false, "kinetic_energy": "O 97%", "motion": "stretches Hf–O and Sc–O"}, {"frequency_cm-1": 603, "symmetry": "Au", "relative_intensity": 2, "raman_active": false, "kinetic_energy": "O 98%", "motion": "stretches Hf–O and Sc–O"}, {"frequency_cm-1": 619, "symmetry": "Au", "relative_intensity": 15, "raman_active": false, "kinetic_energy": "O 96%", "motion": "stretches Sc–O"}, {"frequency_cm-1": 622, "symmetry": "Ag", "relative_intensity": null, "raman_active": true, "kinetic_energy": "O 95%", "motion": "stretches Sc–O"}, {"frequency_cm-1": 657, "symmetry": "Au", "relative_intensity": 8, "raman_active": false, "kinetic_energy": "O 95%", "motion": "stretches Hf–O and Sc–O"}, {"frequency_cm-1": 664, "symmetry": "Ag", "relative_intensity": null, "raman_active": true, "kinetic_energy": "O 96%", "motion": "stretches Sc–O"}, {"frequency_cm-1": 678, "symmetry": "Ag", "relative_intensity": null, "raman_active": true, "kinetic_energy": "O 92%", "motion": "stretches Sc–O and Hf–O"}, {"frequency_cm-1": 680, "symmetry": "Au", "relative_intensity": 4, "raman_active": false, "kinetic_energy": "O 98%", "motion": "stretches Hf–O"}, {"frequency_cm-1": 692, "symmetry": "Au", "relative_intensity": 0, "raman_active": false, "kinetic_energy": "O 94%", "motion": "stretches Hf–O"}, {"frequency_cm-1": 693, "symmetry": "Ag", "relative_intensity": null, "raman_active": true, "kinetic_energy": "O 98%", "motion": "stretches Hf–O and Sc–O"}, {"frequency_cm-1": 717, "symmetry": "Ag", "relative_intensity": null, "raman_active": true, "kinetic_energy": "O 92%", "motion": "stretches Hf–O"}, {"frequency_cm-1": 755, "symmetry": "Ag", "relative_intensity": null, "raman_active": true, "kinetic_energy": "O 98%", "motion": "stretches Hf–O"}, {"frequency_cm-1": 763, "symmetry": "Au", "relative_intensity": 0, "raman_active": false, "kinetic_energy": "O 96%", "motion": "stretches Hf–O"}]}, "ground_state": {"method": "r²SCAN", "program": "dft", "energy_above_hull_meV_per_atom": 15, "magnetic_order": "none"}, "notes_on_the_results": {"notes": ["The Born charges, as means over directions and each element's atoms, are 3.87 for Sc, 5.14 for Hf and −2.57 for O. A line's dipole needn't follow from the mean Born charges, since their principal values run from −3.61 to −1.63 for O."]}, "run_times": {"this_property": ["r²SCAN DFPT Γ-point phonons, permittivity and Born charges with their ground state (38 atoms, 24 k-points, further k-points of its own for the field's response): 4.1 min on 16 vCPUs (AMD EPYC)."]}}